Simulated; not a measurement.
{"formula": "Ba2Pd(AsO4)2", "space_group": "C2/m", "property": "relaxed structure and formation energy", "method": {"name": "r²SCAN", "program": "dft", "known_error": "On oxides and halides in our tests, it missed measured formation enthalpies by 0.07 eV per atom and volumes by 1% on average. Its competing phases and elements may have used one too. Put on one zero, their energies agreed within 0.13 meV per atom in nine of ten, but about one magnetic run in fifty ended in another state."}, "notes": ["A learned potential took the relaxation's first steps, and DFT finished it. No distortion of lower symmetry was looked for, except any that an order of spins or orbitals brings, so the crystal may be unstable against one.", "The hull is built from a list of measured and predicted phases of these elements, in the same method. Most of those were relaxed by a learned potential and then loosely by DFT, which in a few left the potential's cell as it was.", "In our tests the cohesive energies of 22 transition metals missed by 0.4 eV per atom on average, and a compound carries its elements' errors in proportion.", "A label such as O1 counts that element's sites, in the structure's order.", "Our list of phases has no other structure of this formula, so none was compared.", "In our tests on compounds of Rh, Ir, Pd, Pt or Au with oxygen or a halogen, the gap in r²SCAN was typically 30 to 50% narrower than HSE06's, which may itself be too wide."], "values": {"formation_energy_eV_per_atom": -2.006, "energy_above_hull_meV_per_atom": 13, "cohesive_energy_eV_per_atom": 4.82, "band_gap_eV": 2.0, "gap_is_direct": true, "least_direct_gap_eV": 2.0, "density_g_per_cm3": 4.79, "volume_Å3_per_atom": 17.56, "magnetic_order": "none", "dimensions_of_bonding": 3, "is_polar": false, "nearest_neighbours_Å": {"As–O": 1.66, "Pd–O": 2.02, "Ba–O": 2.61}, "neighbours": {"Ba": "9 O at 2.61 to 3.10 Å", "Pd": "4 O at 2.02 Å [PdO₄ square, angles 83 to 97°]", "As": "4 O (1 at 1.66, 1 at 1.68 and 2 at 1.72 Å) [AsO₄ tetrahedron, angles 103 to 115°]", "O1": "1 As at 1.68 Å and 3 Ba (2 at 2.88 and 1 at 3.10 Å)", "O2": "1 As at 1.66 Å and 2 Ba at 2.61 and 2.73 Å", "O3": "1 As at 1.72 Å, 1 Pd at 2.02 Å (As–O–Pd 123°) and 2 Ba at 2.92 and 2.93 Å"}, "lowest_mixture_of_other_formulas": [{"formula": "Ba2As2O7", "space_group": "P-1", "share_of_atoms": 0.846, "formation_energy_eV_per_atom": -2.28, "structure_is_from": "the Materials Project"}, {"formula": "PdO", "space_group": "P4_2/mmc", "share_of_atoms": 0.154, "formation_energy_eV_per_atom": -0.586, "structure_is_from": "the Materials Project"}], "energy_above_that_mixture_meV_per_atom": 13}, "structure": {"cell": {"a": 12.477, "b": 5.365, "c": 7.104, "beta": 106.21}, "sites": [["Ba", "4i", 0.3284, 0, 0.2849], ["Pd", "2a", 0, 0, 0], ["As", "4i", 0.3644, 0, 0.7946], ["O", "4i", 0.2336, 0, 0.6441], ["O", "4i", 0.4567, 0, 0.6657], ["O", "8j", 0.1268, 0.2488, 0.0512]], "relaxed_in": "r²SCAN", "before_relaxation": {"source": "a calculated one, made by putting other elements into a structure from the Materials Project or the Crystallography Open Database and relaxing it with the learned potential PET-OMat", "space_group": "C2/m", "cell": {"a": 12.72, "b": 5.424, "c": 7.223, "beta": 105.88}, "sites": [["Ba", "4i", 0.3277, 0, 0.2849], ["Pd", "2a", 0, 0, 0], ["As", "4i", 0.3664, 0, 0.7939], ["O", "4i", 0.2355, 0, 0.6459], ["O", "4i", 0.4575, 0, 0.6614], ["O", "8j", 0.1254, 0.2468, 0.0509]]}}, "notes_on_the_results": {"notes": ["Through its 9 O, Ba shares edges with 5 Ba, 1 Pd and 4 As, and corners with 2 Ba, 2 Pd and 1 As. Through its 4 O, Pd shares edges with 2 Ba, and corners with 4 Ba and 4 As. Through its 4 O, As shares edges with 4 Ba, and corners with 1 Ba and 2 Pd.", "The formation energy is relative to bcc Ba, fcc Pd (ferromagnetic in r²SCAN, unlike the real metal; the moments lower that metal by about 10 meV per Pd atom), black As (not its usual form) and O₂ molecules.", "No moments survive from a start with parallel spins.", "The band gap is direct, at the zone-boundary point k = (0.5, 0.5, 0). Here k is in the reciprocal axes of the conventional cell."]}, "run_times": {"relaxation_and_ground_state": ["The learned potential PET-MAD, first guess at the structure, which DFT may not use (13 atoms): 11 s on 4 vCPUs (Intel Xeon).", "r²SCAN single point, 2 runs (13 atoms): 17 s (192 k-points) and 25 s (48 k-points, spin-polarised) on 4 vCPUs.", "r²SCAN relaxation (13 atoms, 48 k-points, 6 steps): 29 s on 4 vCPUs (Intel Xeon Platinum 8259CL).", "r²SCAN single point with band energies, 3 runs (13 atoms, 48 k-points): from 14 s (bands at 15 k-points) to 17 s (bands at 38 k-points) on 4 vCPUs, summing to 48 s.", "Together these used 8.7 vCPU-minutes."]}}